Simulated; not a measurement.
{"property": "migration barrier, by several methods", "host": "CdTe", "host_structure": "zinc-blende", "defect": "interstitial Zn", "charge": 2, "unpaired_electrons": 0, "definition": "The highest point of the lowest path that was found on which the guest can travel without end in at least one direction, counted from the defect's lowest form (a form is a relaxed local minimum), at a fixed charge and spin. As for diffusion in equilibrium, the path needn't pass through that form, though a guest that starts there has to get out of it first. The guest may take a host atom's site while that atom stays beside it (within 3.3 Å for the lowest form, unless the path has a lower one, and about 4.7 Å on the way, or 0.3 Å more in the larger cell). It leaves out the energy to form the defect, and any trapping at others. That path is r²SCAN's, for travel in all three dimensions. A rough first look in r²SCAN tried the charges +2 and 0. This one was taken as the lowest of those over part of the gap. It needn't be the stable one at a given Fermi level.", "in_every_method": "The structures are r²SCAN's, in fixed supercells on the host's r²SCAN lattice, and the other methods' values are at those. A method shares the doubts of those that it builds on. There is no zero-point, thermal or spin–orbit term, and the two functionals have no added dispersion term. The values are for supercells with no spin polarisation, and a state with opposite moments on two parts of the defect can be lower. A charged cell has a uniform background, and no correction, which would nearly cancel in a barrier.", "check_against_measurements": "Only the two functionals were set against measurements of anything like this defect. The search can miss a lower form or path, which no later method would mend, and a measured barrier can include trapping or be along a harder direction.", "methods": [{"method": "r²SCAN", "program": "dft", "how": "Plane-wave PAW DFT, on the host's r²SCAN lattice, with the supercell fixed and all atoms free. Forms were relaxed from many starts and joined by climbing-image elastic bands, in r²SCAN at 420 eV, in 64 sites with 2×2×2 k-points. The search then went on from its low forms and hops in 128 sites with one mean-value k-point. In all it took 47 relaxations and 28 bands in r²SCAN. r²SCAN's barrier is from single points on the deciding structures, at 520 eV with 2×2×2 k-points. Those runs were made earlier, and aren't among the times below.", "known_error": "It missed 10 loosely measured barriers of interstitials, most in nitrides, by 0.43 eV on average (at worst 1.15 too low).", "barrier_eV": 0.73}, {"method": "HSE06", "program": "dft", "how": "r²SCAN's value, plus the change from r²SCAN to HSE06 in self-consistent single points, in 64 sites at 520 eV with 2×2×2 k-points.", "known_error": "With its own structures it did about as well as r²SCAN on those.", "barrier_eV": 0.8}, {"method": "RPA+ on r²SCAN's orbitals", "program": "dft", "how": "r²SCAN's value, plus the change from r²SCAN to exact exchange with random-phase correlation and a local short-range correction, evaluated once on r²SCAN's orbitals. That is for the whole cell of 64 sites at 500 eV, without the cores' correlation, at the one k-point (½, ½, 0).", "known_error": "It wasn't checked on this sort of defect, and was no nearer than r²SCAN to other guests' measured barriers. Another k-point moved its change by up to 0.24 eV in a test with a small gap, and by 0.03 or less in four others.", "barrier_eV": 0.76, "each_run_with_its_scf": ["76.9 minutes on 32 vCPUs, with 43 GiB", "71.0 minutes on 32 vCPUs, with 42 GiB"]}, {"method": "RPA+ on HSE06's orbitals", "program": "dft", "how": "HSE06's value, plus the change from HSE06 to exact exchange with random-phase correlation and a local short-range correction, evaluated once on HSE06's orbitals. That is for the whole cell of 64 sites at 500 eV, without the cores' correlation, at the one k-point (½, ½, 0).", "known_error": "It wasn't checked on this sort of defect, and was no nearer than r²SCAN to other guests' measured barriers. Other k-points moved its change by up to 0.05 eV in five hops in Si and Ge.", "barrier_eV": 0.77, "each_run_with_its_scf": ["127.1 minutes on 60 vCPUs, with 51 GiB", "110.2 minutes on 60 vCPUs, with 51 GiB"]}, {"method": "CCSD(T) embedded in RPA+", "program": "dft", "how": "The value in RPA+ on HSE06's orbitals, plus the change when coupled cluster with singles, doubles and perturbative triples replaces it for a region around the defect, in the same cell and at the same k-point. It keeps about 8 to 11 virtual natural orbitals for each occupied one, with an MP2 correction for more. The rest of the crystal stays in RPA+.", "known_error": "It wasn't checked on this sort of defect, and was no nearer than r²SCAN to other guests' measured barriers. A larger region or more virtual orbitals moved it by up to 0.03 eV in five simple closed-shell hops.", "why_null": "It wasn't run, since a region of whole shells, with all the nearest neighbours of the atoms that change, would have over about 48 occupied orbitals, the limit that was set for these machines' memory.", "barrier_eV": null}], "structures": {"about": "r²SCAN's places in the smaller cell, in Å, of the atoms near the change, at the minimum and then at the saddle, where like atoms are paired by nearness. The saddle needn't lie beside the minimum, so the arrows needn't show a single hop, and an atom's periodic image may be nearer to the guest than the place that is shown.", "unit_cell_ang": [[6.557, 0.0, 0.0], [0.0, 6.557, 0.0], [0.0, 0.0, 6.557]], "supercell_ang": [[0.0, 0.0, 13.115], [13.115, 0.0, 0.0], [0.0, 13.115, 0.0]], "atoms": ["Zn 0.00 0.00 0.00 → 2.13 -0.07 0.03", "Cd 3.44 0.00 0.00 → 5.03 0.10 0.08", "Te 1.58 -1.58 -1.58 → 1.59 -1.74 -1.72", "Te 1.58 1.58 1.58 → 1.63 1.69 1.71", "Te 4.94 1.66 -1.66 → 5.05 1.88 -1.88", "Te 4.93 -1.66 1.67 → 5.02 -1.87 1.87", "Te -1.59 -1.58 1.59 → -1.65 -1.63 1.63", "Te -1.59 1.59 -1.59 → -1.65 1.63 -1.62"]}, "run_times": ["r²SCAN single point, in the DFT code, 2 runs (65 atoms): 57 to 59 s each on 16 vCPUs (AMD EPYC).", "HSE06 single point, in the DFT code, 2 runs (65 atoms): 385 to 424 s each on 16 vCPUs (AMD EPYC).", "RPA+ single point on r²SCAN's orbitals, in the DFT code, 2 runs (65 atoms): 4,260 to 4,617 s each on 32 vCPUs (AMD EPYC).", "RPA+ single point on HSE06's orbitals, in the DFT code, 2 runs (65 atoms): 6,613 to 7,629 s each on 60 vCPUs (Intel Xeon)."]}